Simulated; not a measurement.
{"title": "The resistivity that dilute Pb adds to Rh", "method": "Plane-wave PAW DFT in our DFT code, at 570 eV with a Fermi–Dirac smearing of 0.1 eV. In a small cell of 64 sites, r²SCAN relaxed each defect from one or more shaken starts with no symmetry, and the lowest end was searched for lower electronic and magnetic states in each functional but LAK, which is run without spin, and only where r²SCAN finds no moment. A moment that gains under 0.01 eV is dropped. That form, and up to two within 0.2 eV of it, were then relaxed with their symmetry held in a large cell of 216 sites at the crystal's own lattice, which chose between them. The resistivity is that of a lone defect in the infinite metal, to all orders in the large cell's self-consistent potential (on 4×4×4 k-points), and is averaged over its equivalent sites and orientations. One at.% is one defect for each 100 of the crystal's atoms. PBEsol, RPBE and LAK take the same structure, scaled to their own volume of the crystal. It's the cold, dilute limit, with no phonons, clusters or Kondo effect, and with no spin–orbit coupling unless that is named.", "our tests": "In our r²SCAN tests on about ten symmetric defects in six good metals, a denser mesh or a smearing of 0.04 eV changed the resistivity by at most 2%, and a cell of half the size by at most 4% (or 5% for one very weak scatterer). On 28 impurities' places, about twice as many fresh starts of the same kinds found nothing lower by more than about 0.01 eV, but other kinds of start often did. The functionals' spread is no bound on the error. Where H, B, C, N, O, F, P, S, Cl or Ar stands for a host atom, it was also searched from farther off that site. That found a lower form or pair at about one site in five, as their records say. Other guests had that search only in a few roomy hosts. About 600 of the searched sites also had a wider search in VASP, which led to a still lower form or pair at about 4% of them, so some of the rest probably have one too.", "lab check": "This method passed its lab check on elemental metals. The main method differed from the measured residual resistivities of 67 solutes and vacancies, in 12 elemental metals, by 30% on average, where our limit for passing is 35%. The 6 vacancies were off by a factor of 1.6 on average (5 too high), and the 12 solutes in cobalt by a factor of 1.6 on average (11 too low). The worst was a magnetic solute, too low by a factor of 4.9 in r²SCAN, but within a quarter in three other functionals. The main method differed from 6 less certain values, among them Ru's only two, by a factor of 2.3 on average. We found no measurement for Rh, Ir or a compound.", "host": {"formula": "Rh", "structure": "fcc", "space group": "Fm-3m (225)", "a, b and c in r²SCAN, Å": [3.802, 3.802, 3.802]}, "defects": [{"defect": "Pb on the Rh site", "the added resistivity in the dilute limit, in µΩ·cm per at.%, as a mean over directions": {"r²SCAN": 3.4, "PBEsol": 3.46, "RPBE": 3.48, "LAK": 3.39}, "the methods' range, as % of their mean": 3, "that resistivity from the small cell, in r²SCAN": {"relaxed": 3.39, "with the host's atoms left on their sites": 3.2, "relaxed, with spin–orbit coupling": 3.6}, "the relaxed defect, in r²SCAN": {"nearest atoms' distances from it, Å (and those of their sites in the perfect crystal)": ["12 Rh at 2.76 (2.69)"], "largest move of a host atom, Å": 0.07, "swelling of the crystal at a fixed number of sites, Å³, from the stress": 8.6, "Bader charge, e": 0.6}, "search": {"starts": 1}}], "series": ["The resistivity of Pb in place of an atom in conductors for wiring", "The resistivity of foreign atoms on the Rh site of Rh"], "structures, in r²SCAN": {"crystal": {"primitive vectors, Å": [[0.0, 1.9011, 1.9011], [1.9011, 0.0, 1.9011], [1.9011, 1.9011, 0.0]], "atoms, Å": ["Rh 0 0 0"], "supercell, in primitive vectors": [[6, 0, 0], [0, 6, 0], [0, 0, 6]]}, "Pb on the Rh site": {"place in the crystal, Å": [0.0, 0.0, 0.0], "nearest atoms, from there": ["Pb 0 0 0", "Rh 1.951 1.951 0", "Rh -1.951 -1.951 0", "Rh 1.951 0 1.951", "Rh 0 -1.951 1.951", "Rh -1.951 0 -1.951", "Rh 0 1.951 -1.951", "Rh 0 1.951 1.951", "Rh -1.951 0 1.951", "Rh -1.951 1.951 0", "Rh 0 -1.951 -1.951", "Rh 1.951 0 -1.951", "Rh 1.951 -1.951 0", "Rh 0 0 3.801", "Rh 0 3.801 0", "Rh -3.801 0 0", "Rh 3.801 0 0", "Rh 0 -3.801 0", "Rh 0 0 -3.801"]}}, "run_times": ["r²SCAN relaxation of the perfect crystal in our DFT code (1 atoms): 4 s on 8 vCPUs (AMD EPYC).", "r²SCAN relaxations from several starts, without symmetry, in our DFT code (64 atoms): 612 s on 16 vCPUs (AMD EPYC).", "r²SCAN search for lower electronic states in our DFT code (64 atoms): 1,119 s on 16 vCPUs (Intel Xeon).", "PBEsol stresses of the perfect crystal, for its volume, in our DFT code (1 atoms): 6 s on 8 vCPUs (AMD EPYC).", "PBEsol search for lower electronic states in our DFT code (64 atoms): 136 s on 16 vCPUs (AMD EPYC).", "RPBE stresses of the perfect crystal, for its volume, in our DFT code (1 atoms): 6 s on 8 vCPUs (AMD EPYC).", "RPBE search for lower electronic states in our DFT code (64 atoms): 250 s on 16 vCPUs (Intel Xeon 6975P-C).", "r²SCAN relaxation in our DFT code (216 atoms): 120 s on 16 vCPUs (AMD EPYC).", "r²SCAN residual resistivity in our DFT code, 3 runs (64 to 216 atoms): 66 to 675 s each on 16 vCPUs (AMD EPYC, Intel Xeon 6975P-C).", "PBEsol residual resistivity in our DFT code (216 atoms): 884 s on 16 vCPUs (Intel Xeon).", "RPBE residual resistivity in our DFT code (216 atoms): 666 s on 16 vCPUs (Intel Xeon 6975P-C).", "LAK stresses of the perfect crystal, for its volume, in our DFT code (1 atoms): 7 s on 8 vCPUs (AMD EPYC).", "LAK residual resistivity in our DFT code (216 atoms): 625 s on 16 vCPUs (Intel Xeon 6975P-C).", "r²SCAN+SOC residual resistivity in our DFT code (64 atoms): 568 s on 16 vCPUs (Intel Xeon 6975P-C).", "r²SCAN single point on the perfect supercell in our DFT code, 2 runs (64 to 216 atoms): 8 to 53 s each on 16 vCPUs (AMD EPYC).", "PBEsol single point on the perfect supercell in our DFT code (216 atoms): 42 s on 16 vCPUs (AMD EPYC).", "RPBE single point on the perfect supercell in our DFT code (216 atoms): 40 s on 16 vCPUs (AMD EPYC).", "r²SCAN stresses of the perfect crystal, for its volume, in our DFT code (1 atoms): 9 s on 8 vCPUs (AMD EPYC)."]}